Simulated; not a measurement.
{"material": "amorphous Sc₀.₉Nd₀.₁O₁.₅ on GaN", "family": "amorphous insulators on GaN and silicon carbide", "design": {"channel": "GaN", "host": "Sc", "guest": "Nd", "share": 0.1, "nitrogen": 0}, "what": "one periodic stack of amorphous Sc₀.₉Nd₀.₁O₁.₅ and GaN(0001), with two interfaces", "formula": "Ga120Nd4Sc40H18N120O75", "method": "Quenched from the melt with the learned potential PET-MAD, and partly relaxed in r²SCAN (our DFT code) with the channel's inner planes held. The barriers use this stack's line-up, HSE06 edges for the channel, and dielectric-dependent PBE0 edges for the vibrating glass. The channel is two mirrored halves, whose backs are capped with hydrogen and face each other across a gap.", "check_against_measurements": {"summary": "Barriers for holes were compared with 18 photoemission values from three groups, mostly of simple oxides on GaN. A change of insulator within one group's values was 0.63 eV off, against 1.03 eV for predicting no change, but among the metal oxides alone it was hardly better than predicting no change. Barriers for electrons failed the same check (1.6 eV off, no better than no change), and oxynitrides, the interface's own dipole and the other properties are unchecked.", "properties": {"barrier for holes": {"bar": "missed, with an error in a change of 0.63 eV, where 0.5 was allowed and predicting no change gives 1.03", "least_change_taken_as_resolved": "0.65 eV"}}, "failed": {"barrier for electrons": "an error in a change of 1.63 eV, against a bar of 0.50 and 1.60 for predicting no change"}}, "known_limit": "Against 12 measured cases on GaN and SiC, ten of this method's conduction edges were within about 0.8 eV, as often high as low. MgO's was about 3 eV too low, and that of an oxide of Al and Ti 1.5 eV too high. So a change in the barrier for electrons between insulators was no better than predicting none. Where our DFT code holds a lanthanide's 4f shell in the core, it uses pslibrary's PAW files with an added f projector. That projector was set by agreement with VASP, so a repeat in VASP isn't wholly independent.", "caveats": ["The learned potential treated Nd as La. DFT has Nd with its 4f shell in the core, so the edges leave out any 4f levels.", "By our own rule, a cell is partly crystallised if its cations' strongest Bragg peak is over half a perfect crystal's. Glassy ones have 0.15 to 0.4 of it, and some lie between.", "The hybrid's gaps of these glasses can miss those of real films by about 2 eV either way. Silica's is 9.9 eV against a measured 8.9 (Afanas'ev and Stesmans, 2000), and MgO's barriers on GaN are 2.3 eV for holes and 0.1 for electrons, against a measured 1.2 and 2.8 (Supardan and colleagues, 2019)."], "quench_ps": 13.8, "partly_crystallised": false, "strongest_bragg_peak_of_the_cations": 0.335, "barriers_ev": {"electrons": 2.113, "holes": 0.565}, "r2scan_gap_at_one_k_point_ev": 2.154, "largest_force_left_ev_angstrom": 0.085, "structure_from_learned_potential": {"lattice_angstrom": [[9.567, 5.524, 0.0], [-9.567, 5.524, 0.0], [0.0, 0.0, 46.053]], "sites_fractional": [["Ga", 0.0019, 0.4982, 0.6095], ["Ga", 0.169, 0.8331, 0.6091], ["Ga", 0.0039, 0.9993, 0.6086], ["Ga", 0.17, 0.3332, 0.6092], ["Ga", 0.3352, 0.6668, 0.6094], ["Ga", 0.3362, 0.1661, 0.6102], ["Ga", 0.5015, 0.4998, 0.6075], ["Ga", 0.6696, 0.8336, 0.6095], ["Ga", 0.5019, 0.9988, 0.6109], ["Ga", 0.669, 0.3295, 0.609], ["Ga", 0.8366, 0.6662, 0.6076], ["Ga", 0.8356, 0.1638, 0.6094], ["N", 0.1678, 0.6654, 0.5957], ["N", 0.3363, 1.0, 0.596], ["N", 0.1714, 0.1679, 0.5953], ["N", 0.3345, 0.5005, 0.5951], ["N", 0.5012, 0.8332, 0.5957], ["N", 0.5025, 0.3318, 0.5955], ["N", 0.6691, 0.6671, 0.595], ["N", 0.8364, 0.9988, 0.5953], ["N", 0.6684, 0.1631, 0.5958], ["N", 0.8352, 0.4965, 0.595], ["N", 0.0031, 0.8331, 0.5948], ["N", 0.0019, 0.3318, 0.5958], ["Ga", 0.1668, 0.6665, 0.5531], ["Ga", 0.3341, 0.0003, 0.5533], ["Ga", 0.1677, 0.167, 0.553], ["Ga", 0.3331, 0.5002, 0.5527], ["Ga", 0.5001, 0.8336, 0.5532], ["Ga", 0.5002, 0.3326, 0.5529], ["Ga", 0.6671, 0.6672, 0.5526], ["Ga", 0.8337, 0.9998, 0.5529], ["Ga", 0.6666, 0.1658, 0.5531], ["Ga", 0.8336, 0.4991, 0.5527], ["Ga", 0.0007, 0.8336, 0.5526], ["Ga", 0.0002, 0.3331, 0.5531], ["N", 0.0, 0.5, 0.5389], ["N", 0.1667, 0.8333, 0.5389], ["N", 0.0, 0.0, 0.5389], ["N", 0.1667, 0.3333, 0.5389], ["N", 0.3333, 0.6667, 0.5389], ["N", 0.3333, 0.1667, 0.5389], ["N", 0.5, 0.5, 0.5389], ["N", 0.6667, 0.8333, 0.5389], ["N", 0.5, 0.0, 0.5389], ["N", 0.6667, 0.3333, 0.5389], ["N", 0.8333, 0.6667, 0.5389], ["N", 0.8333, 0.1667, 0.5389], ["Ga", 0.0, 0.5, 0.4965], ["Ga", 0.1667, 0.8333, 0.4965], ["Ga", 0.0, 0.0, 0.4965], ["Ga", 0.1667, 0.3333, 0.4965], ["Ga", 0.3333, 0.6667, 0.4965], ["Ga", 0.3333, 0.1667, 0.4965], ["Ga", 0.5, 0.5, 0.4965], ["Ga", 0.6667, 0.8333, 0.4965], ["Ga", 0.5, 0.0, 0.4965], ["Ga", 0.6667, 0.3333, 0.4965], ["Ga", 0.8333, 0.6667, 0.4965], ["Ga", 0.8333, 0.1667, 0.4965], ["N", 0.1667, 0.6667, 0.4826], ["N", 0.3333, 1.0, 0.4826], ["N", 0.1667, 0.1667, 0.4826], ["N", 0.3333, 0.5, 0.4826], ["N", 0.5, 0.8333, 0.4826], ["N", 0.5, 0.3333, 0.4826], ["N", 0.6667, 0.6667, 0.4826], ["N", 0.8333, 1.0, 0.4826], ["N", 0.6667, 0.1667, 0.4826], ["N", 0.8333, 0.5, 0.4826], ["N", 0.0, 0.8333, 0.4826], ["N", 1.0, 0.3333, 0.4826], ["Ga", 0.1667, 0.6667, 0.4401], ["Ga", 0.3333, 1.0, 0.4401], ["Ga", 0.1667, 0.1667, 0.4401], ["Ga", 0.3333, 0.5, 0.4401], ["Ga", 0.5, 0.8333, 0.4401], ["Ga", 0.5, 0.3333, 0.4401], ["Ga", 0.6667, 0.6667, 0.4401], ["Ga", 0.8333, 1.0, 0.4401], ["Ga", 0.6667, 0.1667, 0.4401], ["Ga", 0.8333, 0.5, 0.4401], ["Ga", 0.0, 0.8333, 0.4401], ["Ga", 1.0, 0.3333, 0.4401], ["N", 0.0, 0.5, 0.4262], ["N", 0.1667, 0.8333, 0.4262], ["N", 0.0, 0.0, 0.4262], ["N", 0.1667, 0.3333, 0.4262], ["N", 0.3333, 0.6667, 0.4262], ["N", 0.3333, 0.1667, 0.4262], ["N", 0.5, 0.5, 0.4262], ["N", 0.6667, 0.8333, 0.4262], ["N", 0.5, 0.0, 0.4262], ["N", 0.6667, 0.3333, 0.4262], ["N", 0.8333, 0.6667, 0.4262], ["N", 0.8333, 0.1667, 0.4262], ["Ga", 0.0, 0.5, 0.3837], ["Ga", 0.1667, 0.8333, 0.3837], ["Ga", 0.0, 0.0, 0.3837], ["Ga", 0.1667, 0.3333, 0.3837], ["Ga", 0.3333, 0.6667, 0.3837], ["Ga", 0.3333, 0.1667, 0.3837], ["Ga", 0.5, 0.5, 0.3837], ["Ga", 0.6667, 0.8333, 0.3837], ["Ga", 0.5, 0.0, 0.3837], ["Ga", 0.6667, 0.3333, 0.3837], ["Ga", 0.8333, 0.6667, 0.3837], ["Ga", 0.8333, 0.1667, 0.3837], ["N", 0.1667, 0.6667, 0.3698], ["N", 0.3333, 1.0, 0.3698], ["N", 0.1667, 0.1667, 0.3698], ["N", 0.3333, 0.5, 0.3698], ["N", 0.5, 0.8333, 0.3698], ["N", 0.5, 0.3333, 0.3698], ["N", 0.6667, 0.6667, 0.3698], ["N", 0.8333, 1.0, 0.3698], ["N", 0.6667, 0.1667, 0.3698], ["N", 0.8333, 0.5, 0.3698], ["N", 0.0, 0.8333, 0.3698], ["N", 1.0, 0.3333, 0.3698], ["H", 0.3333, 1.0, 0.3476], ["H", 0.1667, 0.1667, 0.3476], ["H", 0.3333, 0.5, 0.3476], ["H", 0.5, 0.8333, 0.3476], ["H", 0.6667, 0.6667, 0.3476], ["H", 0.6667, 0.1667, 0.3476], ["H", 0.8333, 0.5, 0.3476], ["H", 0.0, 0.8333, 0.3476], ["H", 1.0, 0.3333, 0.3476], ["Ga", 0.0012, 0.5004, 0.9995], ["Ga", 0.1665, 0.8331, 0.9992], ["Ga", 0.9997, 0.0002, 0.0076], ["Ga", 0.1689, 0.3355, 0.0002], ["Ga", 0.332, 0.6662, 0.9986], ["Ga", 0.3377, 0.1716, 0.999], ["Ga", 0.5033, 0.5013, 0.0001], ["Ga", 0.6706, 0.8328, 0.9977], ["Ga", 0.4993, 0.9986, 0.008], ["Ga", 0.6694, 0.3352, 0.9991], ["Ga", 0.832, 0.6634, 0.998], ["Ga", 0.8359, 0.1672, 0.9992], ["N", 0.1672, 0.6679, 0.0136], ["N", 0.3325, 0.0013, 0.0139], ["N", 0.1688, 0.1676, 0.0138], ["N", 0.3354, 0.5022, 0.0138], ["N", 0.5015, 0.8316, 0.0131], ["N", 0.5036, 0.334, 0.0141], ["N", 0.6694, 0.6677, 0.0136], ["N", 0.8334, 0.0018, 0.0144], ["N", 0.6679, 0.1668, 0.0136], ["N", 0.8349, 0.4994, 0.0136], ["N", 0.9993, 0.832, 0.0135], ["N", 0.0007, 0.3334, 0.0139], ["Ga", 0.1668, 0.6662, 0.056], ["Ga", 0.3313, 0.0003, 0.0571], ["Ga", 0.1687, 0.1688, 0.0571], ["Ga", 0.3341, 0.5006, 0.0562], ["Ga", 0.5001, 0.8304, 0.0567], ["Ga", 0.5011, 0.334, 0.0563], ["Ga", 0.6673, 0.6665, 0.0558], ["Ga", 0.8314, 0.0001, 0.0571], ["Ga", 0.6689, 0.1691, 0.0571], ["Ga", 0.8338, 0.5002, 0.056], ["Ga", 0.9993, 0.8307, 0.0569], ["Ga", 0.0004, 0.3339, 0.0562], ["N", 0.0, 0.5, 0.0703], ["N", 0.1667, 0.8333, 0.0703], ["N", 0.0, 0.0, 0.0703], ["N", 0.1667, 0.3333, 0.0703], ["N", 0.3333, 0.6667, 0.0703], ["N", 0.3333, 0.1667, 0.0703], ["N", 0.5, 0.5, 0.0703], ["N", 0.6667, 0.8333, 0.0703], ["N", 0.5, 0.0, 0.0703], ["N", 0.6667, 0.3333, 0.0703], ["N", 0.8333, 0.6667, 0.0703], ["N", 0.8333, 0.1667, 0.0703], ["Ga", 0.0, 0.5, 0.1128], ["Ga", 0.1667, 0.8333, 0.1128], ["Ga", 0.0, 0.0, 0.1128], ["Ga", 0.1667, 0.3333, 0.1128], ["Ga", 0.3333, 0.6667, 0.1128], ["Ga", 0.3333, 0.1667, 0.1128], ["Ga", 0.5, 0.5, 0.1128], ["Ga", 0.6667, 0.8333, 0.1128], ["Ga", 0.5, 0.0, 0.1128], ["Ga", 0.6667, 0.3333, 0.1128], ["Ga", 0.8333, 0.6667, 0.1128], ["Ga", 0.8333, 0.1667, 0.1128], ["N", 0.1667, 0.6667, 0.1267], ["N", 0.3333, 1.0, 0.1267], ["N", 0.1667, 0.1667, 0.1267], ["N", 0.3333, 0.5, 0.1267], ["N", 0.5, 0.8333, 0.1267], ["N", 0.5, 0.3333, 0.1267], ["N", 0.6667, 0.6667, 0.1267], ["N", 0.8333, 1.0, 0.1267], ["N", 0.6667, 0.1667, 0.1267], ["N", 0.8333, 0.5, 0.1267], ["N", 0.0, 0.8333, 0.1267], ["N", 1.0, 0.3333, 0.1267], ["Ga", 0.1667, 0.6667, 0.1692], ["Ga", 0.3333, 1.0, 0.1692], ["Ga", 0.1667, 0.1667, 0.1692], ["Ga", 0.3333, 0.5, 0.1692], ["Ga", 0.5, 0.8333, 0.1692], ["Ga", 0.5, 0.3333, 0.1692], ["Ga", 0.6667, 0.6667, 0.1692], ["Ga", 0.8333, 1.0, 0.1692], ["Ga", 0.6667, 0.1667, 0.1692], ["Ga", 0.8333, 0.5, 0.1692], ["Ga", 0.0, 0.8333, 0.1692], ["Ga", 1.0, 0.3333, 0.1692], ["N", 0.0, 0.5, 0.1831], ["N", 0.1667, 0.8333, 0.1831], ["N", 0.0, 0.0, 0.1831], ["N", 0.1667, 0.3333, 0.1831], ["N", 0.3333, 0.6667, 0.1831], ["N", 0.3333, 0.1667, 0.1831], ["N", 0.5, 0.5, 0.1831], ["N", 0.6667, 0.8333, 0.1831], ["N", 0.5, 0.0, 0.1831], ["N", 0.6667, 0.3333, 0.1831], ["N", 0.8333, 0.6667, 0.1831], ["N", 0.8333, 0.1667, 0.1831], ["Ga", 0.0, 0.5, 0.2256], ["Ga", 0.1667, 0.8333, 0.2256], ["Ga", 0.0, 0.0, 0.2256], ["Ga", 0.1667, 0.3333, 0.2256], ["Ga", 0.3333, 0.6667, 0.2256], ["Ga", 0.3333, 0.1667, 0.2256], ["Ga", 0.5, 0.5, 0.2256], ["Ga", 0.6667, 0.8333, 0.2256], ["Ga", 0.5, 0.0, 0.2256], ["Ga", 0.6667, 0.3333, 0.2256], ["Ga", 0.8333, 0.6667, 0.2256], ["Ga", 0.8333, 0.1667, 0.2256], ["N", 0.1667, 0.6667, 0.2395], ["N", 0.3333, 1.0, 0.2395], ["N", 0.1667, 0.1667, 0.2395], ["N", 0.3333, 0.5, 0.2395], ["N", 0.5, 0.8333, 0.2395], ["N", 0.5, 0.3333, 0.2395], ["N", 0.6667, 0.6667, 0.2395], ["N", 0.8333, 1.0, 0.2395], ["N", 0.6667, 0.1667, 0.2395], ["N", 0.8333, 0.5, 0.2395], ["N", 0.0, 0.8333, 0.2395], ["N", 1.0, 0.3333, 0.2395], ["H", 0.3333, 1.0, 0.2616], ["H", 0.1667, 0.1667, 0.2616], ["H", 0.3333, 0.5, 0.2616], ["H", 0.5, 0.8333, 0.2616], ["H", 0.6667, 0.6667, 0.2616], ["H", 0.6667, 0.1667, 0.2616], ["H", 0.8333, 0.5, 0.2616], ["H", 0.0, 0.8333, 0.2616], ["H", 1.0, 0.3333, 0.2616], ["O", 0.582, 0.6906, 0.8948], ["Sc", 0.1672, 0.9959, 0.6747], ["Sc", 0.0736, 0.2542, 0.7341], ["Sc", 0.5275, 0.5051, 0.8785], ["Sc", 0.9981, 0.6636, 0.6728], ["O", 0.8458, 0.9972, 0.7033], ["O", 0.4248, 0.8194, 0.799], ["O", 0.6609, 0.0214, 0.8995], ["Sc", 0.469, 0.9835, 0.8843], ["O", 0.7304, 0.5385, 0.8105], ["O", 0.1755, 0.3358, 0.65], ["Sc", 0.8248, 0.0096, 0.7557], ["O", 0.3426, 0.1821, 0.9599], ["O", 0.2872, 0.8533, 0.9055], ["Sc", 0.6722, 0.4213, 0.7308], ["Nd", 0.2239, 0.0214, 0.9223], ["Sc", 0.8202, 0.7943, 0.717], ["O", 0.6823, 0.1624, 0.695], ["O", 0.1021, 0.0535, 0.8253], ["Sc", 0.602, 0.7996, 0.7864], ["O", 0.5596, 0.2165, 0.7393], ["O", 0.2278, 0.1529, 0.875], ["O", 0.6678, 0.4867, 0.9081], ["O", 0.3424, 0.9907, 0.826], ["O", 0.599, 0.7014, 0.8292], ["Sc", 0.5147, 0.6727, 0.6734], ["O", 0.0075, 0.4957, 0.6506], ["O", 0.322, 0.6609, 0.9584], ["O", 0.3658, 0.2616, 0.7963], ["O", 0.0176, 0.3265, 0.6961], ["O", 0.1687, 0.3431, 0.9602], ["Sc", 0.0127, 0.0343, 0.8666], ["O", 0.3273, 0.9931, 0.6983], ["Sc", 0.3406, 0.8332, 0.6766], ["O", 0.4925, 0.4882, 0.9605], ["O", 0.1647, 0.6724, 0.6979], ["O", 0.9132, 0.7277, 0.7488], ["O", 0.6724, 0.7928, 0.7461], ["Sc", 0.3375, 0.5008, 0.9395], ["O", 0.0353, 0.0713, 0.7546], ["Sc", 0.5099, 0.334, 0.9352], ["O", 0.0044, 0.9727, 0.91], ["Sc", 0.5084, 0.1604, 0.68], ["Sc", 0.3734, 0.6588, 0.829], ["Sc", 0.0402, 0.9512, 0.7879], ["O", 0.8929, 0.2126, 0.7518], ["O", 0.66, 0.6364, 0.6975], ["O", 0.4956, 0.145, 0.9163], ["O", 0.8222, 0.4898, 0.6951], ["Sc", 0.6467, 0.8453, 0.8638], ["O", 0.6997, 0.8489, 0.9597], ["O", 0.0033, 0.768, 0.8104], ["Sc", 0.5103, 0.4627, 0.802], ["Sc", 0.1813, 0.701, 0.9344], ["O", 0.1121, 0.6683, 0.7676], ["O", 0.6608, 0.8352, 0.6493], ["O", 0.5105, 0.3723, 0.8449], ["Sc", 0.3397, 0.3341, 0.6745], ["O", 0.5012, 0.4989, 0.6481], ["O", 0.5451, 0.4579, 0.7559], ["O", 0.4606, 0.8324, 0.8568], ["O", 0.001, 0.2122, 0.8742], ["Sc", 0.2128, 0.3331, 0.8811], ["Sc", 0.1188, 0.7885, 0.7353], ["Nd", 0.7854, 0.7818, 0.924], ["Sc", 0.435, 0.5427, 0.7421], ["O", 0.5901, 0.1508, 0.8571], ["O", 0.3335, 0.6639, 0.6502], ["O", 0.4374, 0.5901, 0.7851], ["O", 0.8417, 0.1593, 0.6502], ["O", 0.509, 0.34, 0.6952], ["O", 0.1707, 0.8404, 0.9599], ["Sc", 0.8117, 0.7443, 0.8248], ["Sc", 0.2265, 0.8077, 0.8014], ["O", 0.0063, 0.6289, 0.9081], ["O", 0.8281, 0.8789, 0.7936], ["O", 0.6649, 0.0081, 0.778], ["O", 0.1694, 0.8314, 0.6498], ["O", 0.3809, 0.3868, 0.9088], ["Sc", 0.6765, 0.9888, 0.6781], ["Sc", 0.6729, 0.4996, 0.6682], ["O", 0.8051, 0.4208, 0.7592], ["O", 0.6251, 0.2119, 0.8013], ["O", 0.837, 0.8402, 0.8632], ["O", 0.7307, 0.0243, 0.8399], ["Sc", 0.6724, 0.339, 0.834], ["O", 0.5012, 0.9991, 0.6516], ["Sc", 0.1755, 0.5037, 0.6766], ["O", 0.6728, 0.3297, 0.9585], ["Sc", 0.0016, 0.1497, 0.6724], ["O", 0.1704, 0.4663, 0.9094], ["O", 0.8421, 0.3197, 0.911], ["O", 0.6708, 0.3225, 0.6496], ["Sc", 0.0046, 0.3382, 0.9378], ["O", 0.3283, 0.4844, 0.8545], ["Sc", 0.7939, 0.1801, 0.8675], ["Sc", 0.3124, 0.1514, 0.8336], ["O", 0.8361, 0.1781, 0.9596], ["O", 0.0176, 0.8268, 0.6984], ["O", 0.1718, 0.1716, 0.6975], ["Sc", 0.7097, 0.2092, 0.7633], ["O", 0.5028, 0.8259, 0.6953], ["O", 0.2646, 0.3634, 0.7472], ["O", 0.8578, 0.3737, 0.8485], ["O", 0.3409, 0.1665, 0.6511], ["Nd", 0.0584, 0.5349, 0.8688], ["Sc", 0.8366, 0.5032, 0.9315], ["Sc", 0.8405, 0.3256, 0.6761], ["O", 0.1873, 0.6468, 0.8296], ["Nd", 0.34, 0.1865, 0.7494], ["O", 0.2071, 0.9439, 0.766], ["Sc", 0.5506, 0.0181, 0.819], ["Sc", 0.6815, 0.1632, 0.9312], ["O", 0.8377, 0.6499, 0.9586], ["Sc", 0.9128, 0.6005, 0.7801], ["O", 0.349, 0.509, 0.6967], ["O", 0.8411, 0.6489, 0.6471], ["O", 0.0046, 0.4995, 0.9588], ["O", 0.0262, 0.0136, 0.6483]]}, "structure_after_r2scan": {"lattice_angstrom": [[9.567, 5.524, 0.0], [-9.567, 5.524, 0.0], [0.0, 0.0, 46.053]], "sites_fractional": [["Ga", 0.0003, 0.5, 0.6102], ["Ga", 0.1665, 0.8337, 0.6098], ["Ga", 0.0022, 1.0, 0.608], ["Ga", 0.1692, 0.3358, 0.6092], ["Ga", 0.3337, 0.668, 0.6108], ["Ga", 0.3339, 0.1676, 0.6102], ["Ga", 0.5004, 0.5022, 0.6088], ["Ga", 0.6671, 0.8348, 0.6103], ["Ga", 0.4995, 0.9997, 0.6108], ["Ga", 0.6672, 0.3325, 0.6096], ["Ga", 0.8351, 0.6671, 0.608], ["Ga", 0.8323, 0.1656, 0.6089], ["N", 0.1668, 0.6667, 0.5962], ["N", 0.3336, 0.0008, 0.5962], ["N", 0.1698, 0.17, 0.5951], ["N", 0.3343, 0.503, 0.5956], ["N", 0.4989, 0.8338, 0.596], ["N", 0.5008, 0.3345, 0.5958], ["N", 0.6677, 0.6686, 0.5955], ["N", 0.8339, 0.9998, 0.5954], ["N", 0.6655, 0.1651, 0.5957], ["N", 0.8343, 0.498, 0.5952], ["N", 0.0017, 0.8334, 0.5948], ["N", 0.0006, 0.3338, 0.5959], ["Ga", 0.1668, 0.6666, 0.5535], ["Ga", 0.3336, 0.0002, 0.5535], ["Ga", 0.1677, 0.1676, 0.553], ["Ga", 0.3334, 0.5008, 0.5531], ["Ga", 0.4996, 0.8335, 0.5536], ["Ga", 0.5, 0.3333, 0.5533], ["Ga", 0.6668, 0.6673, 0.5531], ["Ga", 0.833, 0.9997, 0.5531], ["Ga", 0.6661, 0.1662, 0.5533], ["Ga", 0.8336, 0.4993, 0.553], ["Ga", 0.0006, 0.8334, 0.5527], ["Ga", 0.0002, 0.3337, 0.5533], ["N", 0.0, 0.5, 0.5389], ["N", 0.1667, 0.8333, 0.5389], ["N", 0.0, 0.0, 0.5389], ["N", 0.1667, 0.3333, 0.5389], ["N", 0.3333, 0.6667, 0.5389], ["N", 0.3333, 0.1667, 0.5389], ["N", 0.5, 0.5, 0.5389], ["N", 0.6667, 0.8333, 0.5389], ["N", 0.5, 0.0, 0.5389], ["N", 0.6667, 0.3333, 0.5389], ["N", 0.8333, 0.6667, 0.5389], ["N", 0.8333, 0.1667, 0.5389], ["Ga", 0.0, 0.5, 0.4965], ["Ga", 0.1667, 0.8333, 0.4965], ["Ga", 0.0, 0.0, 0.4965], ["Ga", 0.1667, 0.3333, 0.4965], ["Ga", 0.3333, 0.6667, 0.4965], ["Ga", 0.3333, 0.1667, 0.4965], ["Ga", 0.5, 0.5, 0.4965], ["Ga", 0.6667, 0.8333, 0.4965], ["Ga", 0.5, 0.0, 0.4965], ["Ga", 0.6667, 0.3333, 0.4965], ["Ga", 0.8333, 0.6667, 0.4965], ["Ga", 0.8333, 0.1667, 0.4965], ["N", 0.1667, 0.6667, 0.4826], ["N", 0.3333, 1.0, 0.4826], ["N", 0.1667, 0.1667, 0.4826], ["N", 0.3333, 0.5, 0.4826], ["N", 0.5, 0.8333, 0.4826], ["N", 0.5, 0.3333, 0.4826], ["N", 0.6667, 0.6667, 0.4826], ["N", 0.8333, 1.0, 0.4826], ["N", 0.6667, 0.1667, 0.4826], ["N", 0.8333, 0.5, 0.4826], ["N", 0.0, 0.8333, 0.4826], ["N", 1.0, 0.3333, 0.4826], ["Ga", 0.1667, 0.6667, 0.4401], ["Ga", 0.3333, 1.0, 0.4401], ["Ga", 0.1667, 0.1667, 0.4401], ["Ga", 0.3333, 0.5, 0.4401], ["Ga", 0.5, 0.8333, 0.4401], ["Ga", 0.5, 0.3333, 0.4401], ["Ga", 0.6667, 0.6667, 0.4401], ["Ga", 0.8333, 1.0, 0.4401], ["Ga", 0.6667, 0.1667, 0.4401], ["Ga", 0.8333, 0.5, 0.4401], ["Ga", 0.0, 0.8333, 0.4401], ["Ga", 1.0, 0.3333, 0.4401], ["N", 0.0, 0.5, 0.4262], ["N", 0.1667, 0.8333, 0.4262], ["N", 0.0, 0.0, 0.4262], ["N", 0.1667, 0.3333, 0.4262], ["N", 0.3333, 0.6667, 0.4262], ["N", 0.3333, 0.1667, 0.4262], ["N", 0.5, 0.5, 0.4262], ["N", 0.6667, 0.8333, 0.4262], ["N", 0.5, 0.0, 0.4262], ["N", 0.6667, 0.3333, 0.4262], ["N", 0.8333, 0.6667, 0.4262], ["N", 0.8333, 0.1667, 0.4262], ["Ga", 0.0, 0.5, 0.3837], ["Ga", 0.1667, 0.8333, 0.3837], ["Ga", 0.0, 0.0, 0.3837], ["Ga", 0.1667, 0.3333, 0.3837], ["Ga", 0.3333, 0.6667, 0.3837], ["Ga", 0.3333, 0.1667, 0.3837], ["Ga", 0.5, 0.5, 0.3837], ["Ga", 0.6667, 0.8333, 0.3837], ["Ga", 0.5, 0.0, 0.3837], ["Ga", 0.6667, 0.3333, 0.3837], ["Ga", 0.8333, 0.6667, 0.3837], ["Ga", 0.8333, 0.1667, 0.3837], ["N", 0.1667, 0.6667, 0.3698], ["N", 0.3333, 1.0, 0.3698], ["N", 0.1667, 0.1667, 0.3698], ["N", 0.3333, 0.5, 0.3698], ["N", 0.5, 0.8333, 0.3698], ["N", 0.5, 0.3333, 0.3698], ["N", 0.6667, 0.6667, 0.3698], ["N", 0.8333, 1.0, 0.3698], ["N", 0.6667, 0.1667, 0.3698], ["N", 0.8333, 0.5, 0.3698], ["N", 0.0, 0.8333, 0.3698], ["N", 1.0, 0.3333, 0.3698], ["H", 0.3333, 1.0, 0.3476], ["H", 0.1667, 0.1667, 0.3476], ["H", 0.3333, 0.5, 0.3476], ["H", 0.5, 0.8333, 0.3476], ["H", 0.6667, 0.6667, 0.3476], ["H", 0.6667, 0.1667, 0.3476], ["H", 0.8333, 0.5, 0.3476], ["H", 0.0, 0.8333, 0.3476], ["H", 1.0, 0.3333, 0.3476], ["Ga", 0.9995, 0.4996, 0.9991], ["Ga", 0.1643, 0.8321, 0.9991], ["Ga", 0.9979, 0.9996, 0.0067], ["Ga", 0.1689, 0.3359, 0.9986], ["Ga", 0.3301, 0.6645, 0.9975], ["Ga", 0.3348, 0.1703, 0.9984], ["Ga", 0.5005, 0.5007, 0.9986], ["Ga", 0.6697, 0.8317, 0.9975], ["Ga", 0.4978, 0.9977, 0.0074], ["Ga", 0.667, 0.3344, 0.9985], ["Ga", 0.8299, 0.6618, 0.9975], ["Ga", 0.8351, 0.1671, 0.9994], ["N", 0.1663, 0.6671, 0.0134], ["N", 0.3311, 0.0006, 0.0137], ["N", 0.1671, 0.1673, 0.0136], ["N", 0.3344, 0.5019, 0.0134], ["N", 0.4998, 0.8305, 0.0129], ["N", 0.5013, 0.3337, 0.0135], ["N", 0.6674, 0.6656, 0.0134], ["N", 0.832, 0.0011, 0.0145], ["N", 0.6663, 0.1666, 0.0135], ["N", 0.833, 0.4982, 0.0135], ["N", 0.9969, 0.8309, 0.0134], ["N", 0.0007, 0.3337, 0.0138], ["Ga", 0.1667, 0.6659, 0.0557], ["Ga", 0.3311, 0.0003, 0.0567], ["Ga", 0.1683, 0.169, 0.0566], ["Ga", 0.3339, 0.5005, 0.0556], ["Ga", 0.4997, 0.8301, 0.0563], ["Ga", 0.5008, 0.3343, 0.0556], ["Ga", 0.6668, 0.6658, 0.0554], ["Ga", 0.8314, 0.0, 0.0569], ["Ga", 0.6685, 0.1691, 0.0567], ["Ga", 0.8335, 0.5, 0.0556], ["Ga", 0.9988, 0.8307, 0.0565], ["Ga", 0.0009, 0.3342, 0.0558], ["N", 0.0, 0.5, 0.0703], ["N", 0.1667, 0.8333, 0.0703], ["N", 0.0, 0.0, 0.0703], ["N", 0.1667, 0.3333, 0.0703], ["N", 0.3333, 0.6667, 0.0703], ["N", 0.3333, 0.1667, 0.0703], ["N", 0.5, 0.5, 0.0703], ["N", 0.6667, 0.8333, 0.0703], ["N", 0.5, 0.0, 0.0703], ["N", 0.6667, 0.3333, 0.0703], ["N", 0.8333, 0.6667, 0.0703], ["N", 0.8333, 0.1667, 0.0703], ["Ga", 0.0, 0.5, 0.1128], ["Ga", 0.1667, 0.8333, 0.1128], ["Ga", 0.0, 0.0, 0.1128], ["Ga", 0.1667, 0.3333, 0.1128], ["Ga", 0.3333, 0.6667, 0.1128], ["Ga", 0.3333, 0.1667, 0.1128], ["Ga", 0.5, 0.5, 0.1128], ["Ga", 0.6667, 0.8333, 0.1128], ["Ga", 0.5, 0.0, 0.1128], ["Ga", 0.6667, 0.3333, 0.1128], ["Ga", 0.8333, 0.6667, 0.1128], ["Ga", 0.8333, 0.1667, 0.1128], ["N", 0.1667, 0.6667, 0.1267], ["N", 0.3333, 1.0, 0.1267], ["N", 0.1667, 0.1667, 0.1267], ["N", 0.3333, 0.5, 0.1267], ["N", 0.5, 0.8333, 0.1267], ["N", 0.5, 0.3333, 0.1267], ["N", 0.6667, 0.6667, 0.1267], ["N", 0.8333, 1.0, 0.1267], ["N", 0.6667, 0.1667, 0.1267], ["N", 0.8333, 0.5, 0.1267], ["N", 0.0, 0.8333, 0.1267], ["N", 1.0, 0.3333, 0.1267], ["Ga", 0.1667, 0.6667, 0.1692], ["Ga", 0.3333, 1.0, 0.1692], ["Ga", 0.1667, 0.1667, 0.1692], ["Ga", 0.3333, 0.5, 0.1692], ["Ga", 0.5, 0.8333, 0.1692], ["Ga", 0.5, 0.3333, 0.1692], ["Ga", 0.6667, 0.6667, 0.1692], ["Ga", 0.8333, 1.0, 0.1692], ["Ga", 0.6667, 0.1667, 0.1692], ["Ga", 0.8333, 0.5, 0.1692], ["Ga", 0.0, 0.8333, 0.1692], ["Ga", 1.0, 0.3333, 0.1692], ["N", 0.0, 0.5, 0.1831], ["N", 0.1667, 0.8333, 0.1831], ["N", 0.0, 0.0, 0.1831], ["N", 0.1667, 0.3333, 0.1831], ["N", 0.3333, 0.6667, 0.1831], ["N", 0.3333, 0.1667, 0.1831], ["N", 0.5, 0.5, 0.1831], ["N", 0.6667, 0.8333, 0.1831], ["N", 0.5, 0.0, 0.1831], ["N", 0.6667, 0.3333, 0.1831], ["N", 0.8333, 0.6667, 0.1831], ["N", 0.8333, 0.1667, 0.1831], ["Ga", 0.0, 0.5, 0.2256], ["Ga", 0.1667, 0.8333, 0.2256], ["Ga", 0.0, 0.0, 0.2256], ["Ga", 0.1667, 0.3333, 0.2256], ["Ga", 0.3333, 0.6667, 0.2256], ["Ga", 0.3333, 0.1667, 0.2256], ["Ga", 0.5, 0.5, 0.2256], ["Ga", 0.6667, 0.8333, 0.2256], ["Ga", 0.5, 0.0, 0.2256], ["Ga", 0.6667, 0.3333, 0.2256], ["Ga", 0.8333, 0.6667, 0.2256], ["Ga", 0.8333, 0.1667, 0.2256], ["N", 0.1667, 0.6667, 0.2395], ["N", 0.3333, 1.0, 0.2395], ["N", 0.1667, 0.1667, 0.2395], ["N", 0.3333, 0.5, 0.2395], ["N", 0.5, 0.8333, 0.2395], ["N", 0.5, 0.3333, 0.2395], ["N", 0.6667, 0.6667, 0.2395], ["N", 0.8333, 1.0, 0.2395], ["N", 0.6667, 0.1667, 0.2395], ["N", 0.8333, 0.5, 0.2395], ["N", 0.0, 0.8333, 0.2395], ["N", 1.0, 0.3333, 0.2395], ["H", 0.3333, 1.0, 0.2616], ["H", 0.1667, 0.1667, 0.2616], ["H", 0.3333, 0.5, 0.2616], ["H", 0.5, 0.8333, 0.2616], ["H", 0.6667, 0.6667, 0.2616], ["H", 0.6667, 0.1667, 0.2616], ["H", 0.8333, 0.5, 0.2616], ["H", 0.0, 0.8333, 0.2616], ["H", 1.0, 0.3333, 0.2616], ["O", 0.5313, 0.6638, 0.9026], ["Sc", 0.1589, 0.9952, 0.6755], ["Sc", 0.0184, 0.2009, 0.731], ["Sc", 0.5066, 0.4991, 0.8754], ["Sc", 0.9916, 0.6662, 0.6743], ["O", 0.8597, 0.0193, 0.6996], ["O", 0.4013, 0.7941, 0.8012], ["O", 0.6478, 0.0082, 0.9014], ["Sc", 0.4567, 0.9769, 0.8869], ["O", 0.7038, 0.5147, 0.8119], ["O", 0.1747, 0.3416, 0.6499], ["Sc", 0.8187, 0.013, 0.7743], ["O", 0.3341, 0.1775, 0.9594], ["O", 0.2732, 0.8509, 0.9065], ["Sc", 0.6441, 0.4035, 0.7318], ["Nd", 0.2131, 0.0119, 0.9234], ["Sc", 0.8294, 0.8259, 0.7216], ["O", 0.6747, 0.1678, 0.695], ["O", 0.0705, 0.0212, 0.8268], ["Sc", 0.5743, 0.7796, 0.7852], ["O", 0.5326, 0.1994, 0.7406], ["O", 0.2058, 0.1286, 0.8766], ["O", 0.6619, 0.4871, 0.9071], ["O", 0.3207, 0.9693, 0.8279], ["O", 0.5684, 0.6572, 0.84], ["Sc", 0.5154, 0.6796, 0.6765], ["O", 0.004, 0.4993, 0.6514], ["O", 0.32, 0.6631, 0.9576], ["O", 0.335, 0.2344, 0.7967], ["O", 0.0076, 0.3243, 0.6961], ["O", 0.1688, 0.3454, 0.9594], ["Sc", 0.9909, 0.01, 0.87], ["O", 0.3237, 0.9988, 0.6978], ["Sc", 0.3361, 0.8364, 0.6776], ["O", 0.4925, 0.4914, 0.959], ["O", 0.1587, 0.6727, 0.6994], ["O", 0.9039, 0.7258, 0.7536], ["O", 0.6894, 0.8336, 0.7494], ["Sc", 0.3683, 0.5344, 0.9332], ["O", 0.9894, 0.0224, 0.7547], ["Sc", 0.4997, 0.3282, 0.9341], ["O", 0.9883, 0.9484, 0.9128], ["Sc", 0.5014, 0.163, 0.6785], ["Sc", 0.3584, 0.6408, 0.8324], ["Sc", 0.0112, 0.9079, 0.7892], ["O", 0.8685, 0.1929, 0.7559], ["O", 0.671, 0.6609, 0.6987], ["O", 0.4883, 0.1375, 0.9174], ["O", 0.8157, 0.4927, 0.6965], ["Sc", 0.6254, 0.8329, 0.8695], ["O", 0.6989, 0.8449, 0.9598], ["O", 0.9753, 0.7376, 0.814], ["Sc", 0.4862, 0.4315, 0.8024], ["Sc", 0.17, 0.6944, 0.9345], ["O", 0.0899, 0.6481, 0.7703], ["O", 0.6529, 0.8379, 0.6498], ["O", 0.4818, 0.3461, 0.8456], ["Sc", 0.3348, 0.3349, 0.6749], ["O", 0.4987, 0.5057, 0.6495], ["O", 0.5023, 0.4277, 0.7551], ["O", 0.4467, 0.8226, 0.8585], ["O", 0.984, 0.1924, 0.8774], ["Sc", 0.1963, 0.3122, 0.8836], ["Sc", 0.0996, 0.7698, 0.7378], ["Nd", 0.768, 0.7578, 0.9247], ["Sc", 0.3697, 0.4921, 0.7449], ["O", 0.5759, 0.1344, 0.8589], ["O", 0.3282, 0.6649, 0.6517], ["O", 0.4228, 0.5713, 0.7876], ["O", 0.8347, 0.1644, 0.6495], ["O", 0.5055, 0.3432, 0.695], ["O", 0.1622, 0.8365, 0.96], ["Sc", 0.783, 0.7131, 0.8307], ["Sc", 0.2057, 0.7822, 0.8049], ["O", 0.9971, 0.6173, 0.9073], ["O", 0.7914, 0.8443, 0.8009], ["O", 0.6345, 0.9936, 0.7844], ["O", 0.1629, 0.8307, 0.6505], ["O", 0.3714, 0.3744, 0.9081], ["Sc", 0.6762, 0.9963, 0.6786], ["Sc", 0.6728, 0.5129, 0.6706], ["O", 0.7771, 0.4034, 0.7603], ["O", 0.5991, 0.196, 0.8033], ["O", 0.8077, 0.8136, 0.8694], ["O", 0.7183, 0.003, 0.8431], ["Sc", 0.6519, 0.32, 0.8365], ["O", 0.4949, 0.0008, 0.6514], ["Sc", 0.1686, 0.5046, 0.6783], ["O", 0.6661, 0.3252, 0.9581], ["Sc", 0.9996, 0.1558, 0.6693], ["O", 0.1644, 0.4626, 0.9088], ["O", 0.8345, 0.3123, 0.911], ["O", 0.6676, 0.3306, 0.6499], ["Sc", 0.0074, 0.3376, 0.9387], ["O", 0.3023, 0.4595, 0.8558], ["Sc", 0.7817, 0.1652, 0.8692], ["Sc", 0.2829, 0.1258, 0.8341], ["O", 0.8331, 0.1779, 0.9601], ["O", 0.0138, 0.8285, 0.7011], ["O", 0.1653, 0.1679, 0.6966], ["Sc", 0.6804, 0.192, 0.7649], ["O", 0.5012, 0.8346, 0.6963], ["O", 0.2099, 0.3147, 0.748], ["O", 0.841, 0.3531, 0.8488], ["O", 0.3366, 0.1703, 0.6509], ["Nd", 0.0395, 0.5067, 0.8706], ["Sc", 0.8274, 0.494, 0.9305], ["Sc", 0.8339, 0.3307, 0.6766], ["O", 0.1723, 0.6288, 0.8332], ["Nd", 0.3104, 0.1604, 0.7498], ["O", 0.1877, 0.9261, 0.768], ["Sc", 0.5274, 0.9981, 0.8218], ["Sc", 0.6774, 0.1592, 0.9323], ["O", 0.8319, 0.6426, 0.9584], ["Sc", 0.8889, 0.5795, 0.7823], ["O", 0.3416, 0.5066, 0.6993], ["O", 0.8395, 0.6518, 0.6474], ["O", 0.0007, 0.4983, 0.9588], ["O", 0.0239, 0.0137, 0.6473]]}, "definitions": "The barrier for holes is the channel's valence edge less the insulator's, and that for electrons is the insulator's conduction edge less the channel's. By our own rule, the glass's valence edge passes over one filled level for every 20 anions, which in oxides usually puts it 0.2 to 0.7 eV under the highest, and with nitrogen can put it further. Its conduction edge passes over up to as many empty levels that are spread over fewer than ten atoms.", "run_times": ["r²SCAN and HSE06 on the channel's crystal in our DFT code (4 atoms): 11 s on 16 vCPUs (Intel Xeon).", "melt, quench and vibrations of the glass with PET-MAD, 6 runs (105 atoms): 1,794 to 2,549 s each on 4 vCPUs (AMD EPYC).", "r²SCAN relaxation of the glass in our DFT code, 6 runs (105 atoms): 248 to 727 s each on 16 vCPUs (Intel Xeon).", "levels of the glass in our DFT code, once with HSE06 and twice with dielectric-dependent PBE0, 6 runs (105 atoms): 400 to 951 s each on 16 vCPUs (Intel Xeon).", "melt and quench of the insulator on the channel with PET-MAD, 10 runs (287 atoms): 854 to 2,397 s each on 16 vCPUs (AMD EPYC, Intel Xeon).", "r²SCAN relaxation of the stack in our DFT code, 10 runs (377 atoms): 434 to 1,549 s each on 16 vCPUs (Intel Xeon)."]}